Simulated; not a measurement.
{"formula": "CaNbRh2", "space_group": "P4/mmm", "property": "electric field gradients and quadrupole couplings", "method": {"name": "r²SCAN", "program": "dft", "known_error": "In our tests on 74 crystals, 83 quadrupole couplings of various elements lay typically 10% from the measured ones, and within 25% four times in five, though small ones can be far off."}, "notes": ["The gradients are for atoms at rest. Vzz is the tensor's principal value of largest size. A coupling is the size of eQVzz/h, for the isotope's tabulated quadrupole moment Q (Stone, IAEA, INDC(NDS)-0833, 2021)."], "caution": "Some of these results are doubtful; see the notes after them.", "values": {"sites": {"Ca": {"Vzz_1e21_V_per_m2": -3.86, "asymmetry": 0.0, "isotope": "43Ca", "quadrupole_coupling_size_MHz": 3.81, "highest_NQR_line_MHz": 0.817}, "Nb": {"Vzz_1e21_V_per_m2": 1.67, "asymmetry": 0.0, "Vzz_axis": "along c", "isotope": "93Nb", "quadrupole_coupling_size_MHz": 12.9, "highest_NQR_line_MHz": 2.15}, "Rh": {"Vzz_1e21_V_per_m2": -6.03, "asymmetry": 0.0}}}, "structure": {"cell": {"a": 3.173, "c": 7.303}, "sites": [["Ca", "1a", 0, 0, 0], ["Nb", "1b", 0, 0, 0.5], ["Rh", "2h", 0.5, 0.5, 0.3016]], "relaxed_in": "r²SCAN", "starting_structure": "a calculated one from the Alexandria database"}, "ground_state": {"method": "r²SCAN", "program": "dft", "energy_above_hull_meV_per_atom": 0, "magnetic_order": "none"}, "notes_on_the_results": {"notes": ["By Löwdin's projections, Nb's d orbitals hold 4.10 electrons, and dxy + dx²−y² − (dxz + dyz)/2 − dz² is +0.07, with z along the axis of Vzz. These counts move charge from anions to cations, so they compare only between sites with like neighbours, and to about 0.03 electron. A positive imbalance makes Vzz more positive, but uneven p orbitals, which aren't counted, often outweigh it.", "At Ca and Rh, a coarser mesh of k-points may change the gradient by up to a quarter, or by 0.04 × 10²¹ V/m² where it is small."]}, "run_times": {"this_property": ["r²SCAN single point with electric field gradients (4 atoms, 13,520 k-points): 16 s on 16 vCPUs (AMD EPYC).", "r²SCAN single point with electric field gradients (4 atoms, 5,184 k-points): 32 s on 4 vCPUs (Intel Xeon).", "r²SCAN single point (4 atoms, 2,890 k-points): 19 s on 4 vCPUs (AMD EPYC).", "Together these used 7.7 vCPU-minutes."]}}